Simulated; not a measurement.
{"formula": "Bi12SiO20", "space_group": "I23", "property": "pair of antisites", "of": {"defect": "Bi and Si on each other's sites", "charge": 0}, "method": {"name": "r²SCAN supercell, relaxed in a fixed cell", "program": "dft", "known_error": "It wasn't checked against measurement; in seven tests a larger cell changed it by up to 0.34 eV, and may change it by more where the two atoms aren't neighbours or leave their sites."}, "notes": ["Two nearby atoms of unlike elements, from among Bi and Si, were exchanged in a supercell of 66 atoms that repeats every 10.1 Å, and all atoms were relaxed in the fixed cell.", "Only the neutral defect was calculated, though in a crystal with a gap a charged one may cost less.", "The values leave out spin–orbit coupling.", "The remaining notes are on the crystal's structure and ground state.", "With spin–orbit coupling a gap in r²SCAN is usually too narrow, so it needn't be nearer the real one than the gap without."], "caution": "The crystal's structure or ground state is in some doubt; see the notes after the results.", "values": {"energy_to_exchange_two_nearby_atoms_eV": 1.86}, "structure": {"cell": {"a": 10.147}, "sites": [["Bi", "24f", 0.0162, 0.1759, 0.3178], ["Si", "2a", 0, 0, 0], ["O", "8c", 0.1972, 0.1972, 0.1972], ["O", "8c", 0.4061, 0.4061, 0.4061], ["O", "24f", 0.0136, 0.3667, 0.7503]], "relaxed_in": "r²SCAN", "starting_structure": "a measured one from the Crystallography Open Database"}, "ground_state": {"method": "r²SCAN", "program": "dft", "energy_above_hull_meV_per_atom": 0, "magnetic_order": "none"}, "notes_on_the_results": {"notes": ["The pair is Bi–Si (3.69 Å), whose exchange takes 1.86 eV.", "The mean distance to the atoms that were nearest to each site goes from 2.17 to 1.67 Å with Si on Bi's site (3 O) and from 1.65 to 2.25 Å with Bi on Si's site (4 O, which end at 2.10 to 2.67 Å). The distances that shorten by 0.4 Å or more, to under 3.6 Å, are 1 O–Si from 2.66 to 1.59 Å, 1 O–Si from 2.08 to 1.65 Å, 2 O–Si from 2.22 to 1.68 Å, 1 Bi–O from 3.64 to 2.61 Å, 1 Bi–Si from 3.84 to 3.43 Å, 1 Bi–O from 3.46 to 3.05 Å and 7 more, which may include new bonds. Besides, 1 Si and 1 O move by 0.6 to 2.0 Å.", "The crystal's gap in r²SCAN is 2.91 eV, and the swap leaves no level deep in it, and no free electrons or holes.", "A learned potential (PET-OMat) gave DFT its first guess, and found no other low minimum by pushing the atoms around this pair, leaving aside any in which it goes back.", "The remaining notes are on the crystal's structure and ground state.", "The ground state's band edges weren't searched for again with spin–orbit coupling, so its gap with that may be too wide.", "Without spin–orbit coupling, a wide gap in r²SCAN of an oxide of Bi is typically within about 10% of the measured edge of absorption."]}, "run_times": {"this_property": ["The learned potential PET-OMat, relaxations of a supercell with an antisite pair (66 atoms, 1 defect position): 67 s on 16 vCPUs (AMD EPYC).", "r²SCAN relaxation in a fixed cell, 2 runs (66 atoms, 2×2×2 k-mesh): 41 s (8 steps) and 42 s (6 steps) on 16 vCPUs (AMD EPYC).", "r²SCAN single point, 3 runs (66 atoms): from 45 s (2×2×2 k-mesh, spin-polarised) to 93 s (3×3×3 k-mesh) on 16 vCPUs (AMD EPYC), summing to 3.2 min.", "r²SCAN single point, 2 runs (33 atoms): 11 s (16 k-points) and 19 s (54 k-points) on 4 vCPUs (AMD EPYC).", "Together these used 93 vCPU-minutes.", "Its runs, timed or not, include those on the perfect crystal."]}}